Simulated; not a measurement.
{"material": "amorphous Hf₄₀Zr₃₅Al₂₅ oxide", "nominal_atomic_percent": {"Al": 8.7, "Hf": 13.91, "O": 65.22, "Zr": 12.17}, "how_its_cells_were_made": "The learned potential PET-MAD-S 1.6 cooled 6 melts of about 100 atoms (starting temperature 3900 to 4500 K) at 86 to 99 K/ps, with its pressure corrected to DFT's, to 45% of their starting temperature, and then to 300 K in a few ps. VASP, in r²SCAN+rVV10 without spin, then relaxed each glass's atoms and volume at 0 K. Springs kept the hot anions from pairing. So fast a quench leaves more disorder than a real glass has, and the composition may really crystallise or unmix.", "cell": "Number 4 of 6. One cell's values scatter about the glass's.", "atoms_in_the_cell": {"Al": 8, "Hf": 14, "O": 64, "Zr": 12}, "structure": {"method": "A learned potential's quench, last relaxed in r²SCAN+rVV10 by our DFT code.", "cubic_cell_side_angstrom": 10.531, "positions_angstrom": {"Al": [[4.23, 2.49, 8.64], [8.52, 5.04, 9.72], [2.6, 4.29, 3.19], [0.77, 0.98, 6.75], [8.25, 7.98, 8.89], [5.54, 8.11, 7.07], [7.12, 1.96, 9.43], [5.58, 10.32, 8.95]], "Hf": [[9.42, 1.51, 4.15], [6.11, 4.14, 4.78], [7.25, 7.15, 4.39], [10.29, 7.32, 6.64], [3.46, 2.12, 5.5], [9.9, 1.34, 1.07], [1.54, 7.44, 3.61], [4.35, 4.58, 0.41], [2.19, 10.44, 9.96], [9.9, 5.1, 4.51], [5.65, 0.1, 4.4], [7.09, 9.64, 1.21], [4.63, 7.29, 2.61], [6.18, 5.22, 7.82]], "O": [[3.97, 7.54, 6.0], [9.63, 3.14, 5.29], [6.1, 3.09, 3.1], [9.87, 0.38, 5.93], [2.54, 0.32, 1.42], [3.84, 10.43, 5.41], [0.29, 6.78, 0.5], [8.83, 10.3, 1.95], [3.67, 1.3, 3.45], [3.86, 6.54, 0.61], [6.28, 9.59, 6.16], [5.65, 8.2, 1.05], [0.3, 2.37, 7.68], [3.02, 2.56, 7.39], [0.84, 4.12, 3.12], [6.65, 6.86, 6.39], [5.81, 8.59, 3.81], [2.91, 6.03, 3.01], [5.64, 2.61, 0.37], [5.43, 2.09, 5.36], [9.73, 5.35, 6.56], [8.9, 2.68, 2.64], [8.29, 2.22, 0.24], [8.17, 1.55, 7.91], [0.3, 0.12, 10.35], [3.19, 8.61, 3.07], [7.93, 7.88, 2.56], [2.01, 5.06, 7.98], [9.23, 7.28, 4.94], [8.87, 8.77, 7.35], [4.32, 9.32, 7.97], [10.01, 4.4, 9.01], [8.5, 8.52, 0.0], [6.92, 0.24, 10.09], [10.04, 7.12, 8.65], [8.79, 4.93, 0.9], [7.6, 6.31, 8.95], [7.67, 0.62, 4.69], [5.6, 1.47, 8.38], [7.42, 3.82, 8.97], [1.73, 7.49, 7.37], [2.99, 2.01, 9.87], [4.81, 4.8, 6.33], [1.93, 4.92, 10.47], [1.39, 8.91, 5.06], [5.56, 5.96, 3.84], [5.84, 0.34, 2.31], [0.51, 2.91, 0.43], [3.48, 3.48, 1.88], [10.41, 6.38, 2.85], [6.06, 5.14, 1.1], [4.69, 4.16, 8.99], [6.51, 8.73, 8.65], [0.71, 8.95, 2.53], [4.8, 6.75, 8.34], [2.41, 8.4, 9.85], [1.63, 1.22, 5.24], [3.05, 3.97, 4.83], [1.71, 10.46, 7.83], [7.92, 5.13, 4.08], [1.22, 6.14, 5.21], [7.25, 4.04, 6.46], [4.37, 10.21, 10.29], [0.4, 1.05, 2.91]], "Zr": [[0.27, 4.83, 1.28], [3.01, 5.75, 6.36], [1.36, 6.68, 9.33], [9.66, 8.11, 1.64], [9.06, 3.48, 7.33], [4.27, 1.44, 1.5], [7.25, 3.51, 1.58], [8.04, 10.49, 6.69], [2.79, 9.15, 6.58], [1.41, 3.36, 9.08], [2.03, 10.47, 3.44], [4.49, 8.01, 9.91]]}}, "density": {"method": "The volume that VASP's r²SCAN+rVV10 gave after the learned potential's quench.", "known_error": "It was 4% from the measured density (root mean square) in 45 oxide glasses and dense films.", "g_per_cm3": 6.87}, "thermal_conductivity": {"method": "Calculated by the harmonic theory of Allen and Feldman, in r²SCAN+rVV10 without spin, by our plane-wave PAW DFT code. That relaxed the cell's atoms again at its volume, to 0.003 eV/Å, and found its force constants by perturbation theory, at 500 eV and Γ. They were interpolated to 4×4×4 wavevectors, with the long-ranged forces of the Born charges. A mode's diffusivity sums its couplings to the others by the heat flux, and we gave that sum's delta function a Gaussian's standard deviation of 1.2 meV, which is four spacings of the lower half of the modes. The modes have Bose–Einstein statistics, and the structure is frozen at every temperature. Anharmonicity, the long free paths of sound waves, any electrons' heat and a film's interfaces are left out.", "known_error": "It usually reads low, and it failed its check on films. For about 55 bulk oxide glasses at room temperature, it gave a median 0.8 of the measured value, and 0.65 to 1.1 for eight in ten. About a quarter of those were measured as diffusivities, which we multiplied by our own heat capacities. For 19 oxide and nitride films the median was 0.8 too, but that range was 0.5 to 1.6, and it predicted the changes between one laboratory's films no better than assuming none. In–Zn and In–Ga–Zn oxides read 0.45 to 0.75, and no oxide of Hf or Zr could be checked. Other temperatures are nearly unchecked, and the cold values can be much lower still, as Si₃N₄'s was at 100 K.", "at_300_k_w_per_m_k": 0.904, "along_x_y_and_z_at_300_k_w_per_m_k": [0.93, 0.889, 0.893], "by_temperature_w_per_m_k": {"100 K": 0.412, "150 K": 0.591, "200 K": 0.729, "250 K": 0.83, "300 K": 0.904, "400 K": 0.998, "500 K": 1.05, "600 K": 1.08}}, "dielectric_response": {"method": "Perturbation theory in r²SCAN+rVV10 by our DFT code, on a shifted 2×2×2 mesh, with the ions' part from the harmonic modes at Γ. One soft mode can dominate that part in a cell.", "known_error": "These weren't themselves checked against measurements. In 356 oxide cells both constants were a median 2% above those of a method in VASP, whose static constant erred by about 25% against measured oxides. That one was 1.6 to 1.8 times too high for five of nine films with much La or Zr, and only 0.4 to 0.6 of the four highest measured constants, those of Nb₂O₅, SrTa₂O₆, LaLuO₃ and a bismuth borate.", "electronic_dielectric_constant": 4.24, "static_dielectric_constant": 19.4, "mean_born_charges_e": {"Al": 3.03, "Hf": 4.97, "O": -2.42, "Zr": 5.06}}, "run_times": ["r²SCAN+rVV10 relaxation, perturbation theory with a field and Allen–Feldman sums in our DFT code (98 atoms): 560 s on 16 vCPUs (AMD EPYC)."]}